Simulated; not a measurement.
{"formula": "CdPtGeO5", "space_group": "C2/c", "property": "point defect", "of": {"defect": "Ho on Cd's site"}, "method": {"name": "HSE06 supercell at one k-point, with the atoms held where r²SCAN left them after a search in PBEsol, and corrected for its size, with the 4f electrons of Ho held in the core, as many as Ho³⁺ has", "program": "VASP 6.6.1, with our DFT code for the band gap and the permittivities, and pydefect 0.10.1 for the correction", "known_error": "This sort of defect wasn't checked systematically, but donors' levels deeper than 0.1 eV were 0.3 eV from measured ones on average, and anion vacancies' 0.5 eV; any level at which the 4f shell of Ho gains or loses an electron is missing, and so is any charge that needs one."}, "notes": ["Charges from +1 to −1 were calculated, in a supercell of 80 atoms whose images lie 10.1 Å apart. There, at one mean-value k-point, away from Γ, VASP relaxed ten defect structures with PBEsol, and then, with r²SCAN, the best at each charge that the defect held. A relaxation stops, often at its first step in the second functional, once it is predicted to gain under 4 meV more in the first or 8 meV in the second, and that gain is counted. One that runs out of steps may have up to 50 meV left. The size correction (after Kumagai and Oba) uses a static permittivity of 9.5 to 16.1 by axis.", "Only the nearest neighbours are listed, so longer bonds may be left out.", "The remaining notes are on the crystal's structure and ground state.", "The gap of an oxide of Zn, Cd, In or tetravalent Sn in r²SCAN is often half the real one."], "caution": "Some of these results are doubtful; see the notes after them.", "structure": {"cell": {"a": 6.69, "b": 8.858, "c": 7.206, "beta": 114.86}, "sites": [["Cd", "4e", 0, 0.3355, 0.25], ["Pt", "4a", 0, 0, 0], ["Ge", "4e", 0, 0.6848, 0.25], ["O", "4e", 0, 0.0933, 0.25], ["O", "8f", 0.1149, 0.2054, 0.6159], ["O", "8f", 0.1835, 0.4458, 0.9252]], "relaxed_in": "r²SCAN", "starting_structure": "a calculated one from the Alexandria database"}, "values": {"host_band_gap_eV": 2.36, "stable_charges": [1, 0], "further_charges_may_be_stable": true, "transition_levels": [{"charges": "+1/0", "above_valence_band_eV": 1.88, "below_conduction_band_eV": 0.48}]}, "ground_state": {"method": "r²SCAN", "program": "our DFT code", "energy_above_hull_meV_per_atom": 38, "magnetic_order": "none"}, "notes_on_the_results": {"notes": ["VASP then ran HSE06 on two of the defect's structures and on the perfect cell, with the atoms held. Those are the states that were stable in r²SCAN or might become so, and the hybrid hasn't tested any other charge. The valence-band top is the perfect cell's highest level, moved by r²SCAN's step from its k-point to the true top, and the gap of 2.4 eV is HSE06's by our DFT code. These values leave out spin–orbit coupling, which widens the ground state's gap by 0.07 eV.", "As the Fermi level rises through the gap, the defect's charge goes from +1 to 0. (+1/0) lies 1.88 eV above the valence-band top and 0.48 eV below the conduction-band bottom. No negative state was found to be stable in the gap (but no starting structure put a second electron into the first one's distortion).", "Counting from the valence-band top, the study from r²SCAN's energies, in the same gap, has (+1/0) at 1.75 eV. That study's energy at a charge of 0 isn't plain r²SCAN's, whose self-interaction tends to spread a carrier. The trapped electron's energy is taken from its orbital, as calculated in the same structure without that carrier.", "At a charge of +1, it has 7 O at 2.14 to 2.54 Å, where Cd had 7 O at 2.15 to 2.68 Å. At a charge of 0, with one unpaired electron and 66% of the atoms' spin on one Pt, it has 7 O at 2.12 to 2.59 Å, where Cd had 6 O at 2.15 to 2.68 Å.", "With self-interaction taken out, the study in r²SCAN traps an electron 0.61 eV from the conduction-band bottom, at a charge of 0. Methods can differ by half an eV or more on such a carrier, even on one structure.", "The 4f electrons of Ho are held in the core, so any band edge, level or trapping that they would bring is left out. At a charge of −1 the extra electrons spread widely from each of the search's usual starting structures that settled in PBEsol, whose conduction band lies too low. A DX centre isn't ruled out."]}, "run_times": {"this_property": ["Our DFT code, r²SCAN single point (16 atoms, 48 k-points): 11 s on 4 vCPUs (Intel Xeon).", "Our DFT code, HSE06 single point with band energies (16 atoms, 84 k-points, bands at 4 k-points): 83 s on 16 vCPUs (AMD EPYC).", "Our DFT code, r²SCAN single point with band energies (16 atoms, 120 k-points, bands at 4 k-points): 18 s on 4 vCPUs (Intel Xeon).", "Our DFT code, r²SCAN DFPT Γ-point phonons, permittivity and Born charges with their ground state (16 atoms, 144 k-points, further k-points of its own for the field's response): 2.0 min on 16 vCPUs (AMD EPYC).", "pydefect, finite-size charge corrections, 17 runs: 2 to 3 s each on 4 vCPUs, summing to 39 s.", "Its runs, timed or not, include those on the perfect crystal, and the semilocal search for the defect's structures."]}}